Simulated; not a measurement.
{"formula": "Sc2HfRh3", "space_group": "Cmmm", "property": "orbital make-up of the electronic states", "method": {"name": "r²SCAN, with Löwdin's projections of the states", "program": "our DFT code", "known_error": "In our tests on 61 crystals, our DFT code and VASP agreed within 0.05 eV on a centre and 1 point on a share nine times in ten, but another choice of orbitals often changes a share by 10 to 60% of itself, and typically moves a centre by 0.1 eV, or by 0.3 for an early metal's d and 0.7 for a metal's p."}, "notes": ["Our DFT code projects the states on free atoms' orbitals, made orthogonal by Löwdin's method, and our own script averages over energy, so counts and shares are approximate.", "A shell's centre is the mean energy of the middle 80% of its filled states, over all its element's atoms, and its marks are the means around their 10% and 90% points. Its count includes its share of the bonds, so a formally empty shell has one too.", "Energies are from the Fermi level, and states are counted down to −12 eV, or −17 for Sc 3d and Hf 5d. A shell may have gaps between its marks, so its centre is a mean and needn't be a level. Weight in a distant band can pull a mark far out, and the centre too.", "Densities of states are of both spins, and are converged to about 5%, except beside narrow peaks and in dips. Those at the Fermi level are averaged over about 0.1 eV, so beside a steep edge they take in its tail.", "The rest of the states lies in shells that aren't named, such as most elements' outer s, or in no orbital, as between the atoms. Most metals' empty p shells aren't projected on, so their neighbours' counts and shares take in part of that weight.", "The d shell of Sc is wide enough to take in part of the neighbours' states, so its weight in the filled states and at the Fermi level can be too high.", "These states are calculated without spin–orbit coupling, which would split Hf 5d."], "structure": {"cell": {"a": 4.571, "b": 13.715, "c": 3.225}, "sites": [["Sc", "4i", 0, 0.3316, 0], ["Hf", "2a", 0, 0, 0], ["Rh", "2c", 0.5, 0, 0.5], ["Rh", "4j", 0, 0.1629, 0.5]], "relaxed_in": "r²SCAN", "starting_structure": "a calculated one from the Alexandria database"}, "values": {"filled_shells": {"Sc 3d": {"electrons_per_atom": 1.7, "centre_eV": -2.9, "lower_mark_eV": -4.6, "upper_mark_eV": -0.8}, "Hf 5d": {"electrons_per_atom": 2.9, "centre_eV": -3.39, "lower_mark_eV": -4.9, "upper_mark_eV": -1.0}, "Rh 4d": {"electrons_per_atom": 8.4, "centre_eV": -3.24, "lower_mark_eV": -4.5, "upper_mark_eV": -1.9}}, "states_at_the_fermi_level_per_eV_per_atom": 0.7, "mean_states_per_eV_per_atom_in_ranges_from_the_fermi_level": {"−1.5 to 0 eV": 0.35, "−0.3 to 0 eV": 0.47, "0 to 0.3 eV": 0.8, "0 to 1.5 eV": 1.03}, "shares_at_the_fermi_level_percent": {"Rh 4d": 44, "Sc 3d": 24, "Hf 5d": 15, "the rest": 18}, "states_at_the_fermi_level_per_eV_per_atom_of_its_element": {"Sc 3d": 0.51, "Hf 5d": 0.61, "Rh 4d": 0.61}}, "ground_state": {"method": "r²SCAN", "program": "our DFT code", "energy_above_hull_meV_per_atom": 8, "magnetic_order": "none"}, "notes_on_the_results": {"notes": ["Within 1.5 eV of the Fermi level the density of states, per eV and atom and averaged over about 0.1 eV, is highest (1.60) at the upper end of that range. Within 1.5 eV of the Fermi level it is lowest (0.22) at −0.70 eV."]}, "run_times": {"this_property": ["Our DFT code, r²SCAN single point with density of states (6 atoms, 704 k-points, 4,500-point k-mesh for the density of states): 22 s on 16 vCPUs (AMD EPYC)."]}}